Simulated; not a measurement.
{"formula": "Ba2InF8", "space_group": "P-1", "property": "magnetic ordering temperature, exchange couplings and magnons", "method": {"name": "r²SCAN linear response, with a classical Monte Carlo", "program": "The DFT code and UppASD 6.0.2", "known_error": "Our tests had too few crystals with such spins to give its error."}, "notes": ["These values belong to the calculated collinear order, which may well not be the real one, and another order would have others.", "The spins are turned slightly, with all the electrons free to relax, and the energy is mapped on E = −Σ J e·e over pairs of unit vectors, so a positive J favours parallel spins.", "The response is on a k-mesh of 120 points, with 122 empty bands and a smearing of 0.05 eV.", "The Curie–Weiss temperature is much rougher than an ordering temperature, and can have the wrong sign where couplings compete.", "With the same couplings, quantum spins S would have mean-field and Curie–Weiss temperatures (S + 1)/S times as large as these classical ones.", "An element's sites are numbered as they come in the structure.", "The remaining notes are on the crystal's structure and ground state.", "Where the moments lie on non-metals, the gap in r²SCAN can be far narrower than a hybrid functional's.", "r²SCAN can choose the wrong magnetic order, or give one to a crystal that really has none."], "caution": "Some of these results are doubtful; see the notes after them.", "values": {"curie_temperature_K": null}, "structure": {"cell": {"a": 4.763, "b": 5.683, "c": 7.408, "alpha": 113.99, "beta": 106, "gamma": 89.5}, "sites": [["Ba", "2i", 0.2358, 0.3428, 0.7204], ["In", "1a", 0, 0, 0], ["F", "2i", -0.0079, 0.2271, 0.3061], ["F", "2i", 0.1988, 0.727, 0.0965], ["F", "2i", 0.3834, 0.8698, 0.5161], ["F", "2i", 0.3711, 0.241, 0.0633]], "relaxed_in": "r²SCAN", "starting_structure": "a calculated one from the Alexandria database"}, "ground_state": {"method": "r²SCAN", "program": "dft", "energy_above_hull_meV_per_atom": 70, "magnetic_order": "ferromagnetic", "kind_of_order_is_decided_in_this_method": false}, "notes_on_the_results": {"notes": ["None of the figures below is given as a value, since its spins lie on molecules or small clusters, whose atoms turn together, and the model takes each atom for a spin of its own.", "In this calculation it is an insulator. Its spins are F3 0.50 μB, with what they induce around them.", "The chief couplings in meV, each with the first atom's number of such neighbours: F3–F3 +340.0 (1 at 1.99 Å), −0.01 (1 at 3.91 Å), +0.03 (1 at 4.27 Å), −0.01 (2 at 5.68 Å), +0.01 (1 at 6.16 Å).", "All of one atom's couplings add up to: F3 +340 meV. The model fades them out between 7 and 14 Å, and each sum is of the faded ones, though the chief couplings are given whole.", "This order isn't quite stable in the model, but cooling it in UppASD finds nothing that is lower by a thousandth of its energy.", "In a classical Monte Carlo (UppASD) it is disordered even at a twenty-fifth of the 1320 K of mean field, so no ordering temperature or magnons are given. Its couplings of over a twentieth of the strongest join the spins only into small groups. The Curie–Weiss temperature is +1320 K for these classical spins.", "The remaining notes are on the crystal's structure and ground state.", "The crystal's relaxation moved far from the starting structure.", "The magnetic order is undecided, since the lowest states are too close to rank with confidence."]}, "run_times": {"this_property": ["r²SCAN single point (11 atoms, 96 k-points, spin-polarised, light settings): 7 s on 16 vCPUs (AMD EPYC).", "r²SCAN single point with exchange couplings (11 atoms, 120 k-points, spin-polarised): 2.5 min on 16 vCPUs (AMD EPYC).", "UppASD, classical Heisenberg Monte Carlo temperature scan with the model's ground state and spin waves (2 spins and 124 couplings per cell, supercells of some thousands of spins): 14 s on 16 vCPUs (AMD EPYC).", "Together these used 45 vCPU-minutes."]}}